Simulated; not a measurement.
{"formula": "CdGaAlSe3S", "space_group": "P1", "property": "relaxed structure and formation energy", "method": {"name": "r²SCAN+rVV10", "program": "dft"}, "notes": ["A learned potential took the relaxation's first steps, and DFT finished it. No distortion of lower symmetry was looked for, except any that an order of spins or orbitals brings, so the crystal may be unstable against one.", "The hull is built from a list of measured and predicted phases of these elements, in the same method. Most of those were relaxed by a learned potential and then loosely by DFT, which in a few left the potential's cell as it was.", "A label such as Se1 counts that element's sites, in the structure's order.", "Our list of phases has no other structure of this formula, so none was compared.", "The gap in r²SCAN+rVV10 is typically 20 to 30% too narrow, by our tests."], "values": {"formation_energy_eV_per_atom": -0.877, "energy_above_hull_meV_per_atom": 18, "cohesive_energy_eV_per_atom": 3.63, "band_gap_eV": 2.54, "gap_is_direct": true, "least_direct_gap_eV": 2.54, "density_g_per_cm3": 4.58, "volume_Å3_per_atom": 24.76, "magnetic_order": "none", "dimensions_of_bonding": 3, "is_polar": true, "nearest_neighbours_Å": {"Al–S": 2.26, "Ga–S": 2.3, "Al–Se": 2.39, "Cd–S": 2.55}, "neighbours": {"Cd": "1 S at 2.55 Å and 3 Se (1 at 2.63 and 2 at 2.64 Å) [CdSSe₃ tetrahedron, angles 106 to 114°]", "Ga": "1 S at 2.30 Å and 3 Se (2 at 2.41 and 1 at 2.42 Å) [GaSSe₃ tetrahedron, angles 103 to 120°]", "Al": "1 S at 2.26 Å and 3 Se (2 at 2.39 and 1 at 2.40 Å) [AlSSe₃ tetrahedron, angles 104 to 114°]", "Se1, Se2 and Se3": "1 Al at 2.39 to 2.40 Å, 1 Ga at 2.41 to 2.42 Å and 1 Cd at 2.63 to 2.64 Å", "S": "1 Al at 2.26 Å, 1 Ga at 2.30 Å and 1 Cd at 2.55 Å"}, "shortest_distances_of_other_pairs_Å": {"Ga–Al": 3.79, "Cd–Ga": 3.84, "Cd–Al": 3.94}, "lowest_mixture_of_other_formulas": [{"formula": "CdGa2Se4", "space_group": "I-4", "share_of_atoms": 0.333, "formation_energy_eV_per_atom": -0.733, "structure_is_from": "the Materials Project"}, {"formula": "CdGaAlSe4", "space_group": "I-4", "share_of_atoms": 0.333, "formation_energy_eV_per_atom": -0.843, "structure_is_from": "OQMD"}, {"formula": "Al2S3", "space_group": "I4_1/amd", "share_of_atoms": 0.238, "formation_energy_eV_per_atom": -1.26, "structure_is_from": "the Materials Project"}, {"formula": "CdSe", "space_group": "P6_3mc", "share_of_atoms": 0.095, "formation_energy_eV_per_atom": -0.726, "structure_is_from": "the Materials Project"}], "energy_above_that_mixture_meV_per_atom": 18}, "structure": {"cell": {"a": 5.697, "b": 5.742, "c": 6.634, "alpha": 115.44, "beta": 114.59, "gamma": 90.67}, "sites": [["Cd", "1a", 0, 0, 0], ["Ga", "1a", 0.7528, 0.2624, 0.5074], ["Al", "1a", 0.5107, 0.509, 0.999], ["Se", "1a", 0.1413, 0.1333, 0.7254], ["Se", "1a", 0.4041, 0.8682, 0.2782], ["Se", "1a", 0.8836, 0.4218, 0.2792], ["S", "1a", 0.6104, 0.5983, 0.7394]], "relaxed_in": "r²SCAN+rVV10", "before_relaxation": {"source": "a calculated one from the Open Quantum Materials Database", "space_group": "P1", "cell": {"a": 5.782, "b": 5.823, "c": 6.743, "alpha": 115.49, "beta": 114.32, "gamma": 90.76}, "sites": [["Cd", "1a", 0, 0, 0], ["Ga", "1a", 0.7503, 0.2626, 0.5059], ["Al", "1a", 0.5093, 0.5085, 0.9973], ["Se", "1a", 0.1388, 0.136, 0.7249], ["Se", "1a", 0.4023, 0.8676, 0.2757], ["Se", "1a", 0.8789, 0.4213, 0.2756], ["S", "1a", 0.6113, 0.598, 0.7413]]}}, "notes_on_the_results": {"notes": ["Through its 3 Se and 1 S, Cd shares corners with 4 Ga and 4 Al. Through its 3 Se and 1 S, Ga shares corners with 4 Cd and 4 Al. Through its 3 Se and 1 S, Al shares corners with 4 Cd and 4 Ga.", "The formation energy is relative to hcp Cd, α-Ga, fcc Al, trigonal Se and orthorhombic S₈.", "No moments survive from a start with parallel spins.", "The band gap is direct, at Γ. The valence bands are as high at a point near k = (0.04, −0.14, 0.18), to within 0.01 eV. Here k is in the reciprocal axes of the conventional cell."], "on_the_method": {"known_error": "On compounds with a large volume per atom in our tests, it missed measured formation enthalpies by 0.06 eV per atom and volumes by 1.7% on average. Its competing phases and elements may have used any of our builds. Put on one zero, their energies agreed within 0.13 meV per atom in nine of ten, but about one magnetic run in fifty ended in another state."}}, "run_times": {"relaxation_and_ground_state": ["The learned potential PET-MAD, first guess at the structure, which DFT may not use (7 atoms): 8 s on 4 vCPUs (AMD EPYC).", "r²SCAN+rVV10 single point (7 atoms, 4×4×4 k-mesh, spin-polarised): 30 s on 4 vCPUs (Intel Xeon).", "r²SCAN+rVV10 single point (7 atoms, 280 k-points): 14 s on 16 vCPUs (Intel Xeon).", "r²SCAN+rVV10 relaxation (7 atoms, 4×4×4 k-mesh, 6 steps): 11 s on 16 vCPUs (Intel Xeon).", "r²SCAN+rVV10 single point with band energies (7 atoms, 4×4×4 k-mesh, bands at 203 k-points): 15 s on 16 vCPUs (Intel Xeon).", "r²SCAN+rVV10 single point with band energies (7 atoms, 4×4×4 k-mesh, bands at 22 k-points): 9 s on 4 vCPUs (AMD EPYC).", "Together these used 14 vCPU-minutes."]}}